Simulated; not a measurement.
{"formula": "BaSr6Ag2", "space_group": "C2/m", "property": "orbital make-up of the electronic states", "method": {"name": "r²SCAN, with Löwdin's projections of the states", "program": "our DFT code", "known_error": "In our tests on 61 crystals, our DFT code and VASP agreed within 0.05 eV on a centre and 1 point on a share nine times in ten, but another choice of orbitals often changes a share by 10 to 60% of itself, and typically moves a centre by 0.1 eV, or by 0.3 for an early metal's d and 0.7 for a metal's p."}, "notes": ["Our DFT code projects the states on free atoms' orbitals, made orthogonal by Löwdin's method, and our own script averages over energy, so counts and shares are approximate.", "The remaining notes are on the crystal's structure and ground state.", "r²SCAN can give a metal moments that are too large, or that the real one lacks, and can choose the wrong order."], "caution": "Some of these results are doubtful; see the notes after them.", "values": {"filled_shells": null, "shares_at_the_fermi_level_percent": null}, "structure": {"cell": {"a": 19.52, "b": 4.509, "c": 11, "beta": 113.27}, "sites": [["Ba", "2a", 0, 0, 0], ["Sr", "4i", 0.143, 0, 0.4277], ["Sr", "4i", 0.2842, 0, 0.8624], ["Sr", "4i", 0.4309, 0, 0.2874], ["Ag", "4i", 0.2863, 0, 0.3518]], "relaxed_in": "r²SCAN", "starting_structure": "a calculated one from the Alexandria database"}, "ground_state": {"method": "r²SCAN", "program": "our DFT code", "energy_above_hull_meV_per_atom": 51, "magnetic_order": "ferromagnetic", "kind_of_order_is_decided_in_this_method": false}, "notes_on_the_results": {"notes": ["A run for this analysis departs from the ground state's: a moment differs by 0.56 μB. So one of the two isn't converged, or they are in different states. For that reason its figures, which follow, don't count as the crystal's values. Filled states per atom, of the shells that this analysis covers, with their centre, and in brackets their mean energies around the 10% and the 90% mark: Ba 5p, 6.0 electrons at −14.87 eV (−14.94 to −14.80); Ag 4d, 9.9 electrons at −5.29 eV (−5.36 to −5.19). Energies are from the Fermi level, and states are counted down to −12 eV, or −17 for Ba 5p. A shell may have gaps between its marks, and a little weight in a distant band can pull either one far out.", "A run for this analysis departs from the ground state's: a moment differs by 0.56 μB. So one of the two isn't converged, or they are in different states. For that reason its figures, which follow, don't count as the crystal's values. States at the Fermi level, per eV and per atom of each element: Ba 5d 1.269, Sr 4d 0.696 and Ag 4d 0.012. So the states there are 17% Ba 5d, 55% Sr 4d and 28% in other orbitals. The d shells of Ba and Sr are wide enough to take in part of their neighbours' states, so their shares can be too high. All the states, of both spins, per eV and atom: 0.848 at the Fermi level. Below it they average 0.841 over 0.3 eV and 0.689 over 1.5 eV, and above it 1.178 and 1.392. Within 1.5 eV of the Fermi level, and averaged over about 0.1 eV, that density is highest (1.60) at +0.55 eV. It is lowest (0.50) at the lower end of that range.", "The remaining notes are on the crystal's structure and ground state.", "The magnetic order is undecided, since a rougher run with opposed spins, which are slight within the atomic spheres, ended near or below parallel spins and wasn't followed up."]}, "run_times": {"this_property": ["Our DFT code, r²SCAN single point with density of states, 8 runs (9 atoms, 1,575-point k-mesh for the density of states, spin-polarised): from 5.3 min (256 k-points) to 20 min (864 k-points) on 16 vCPUs, summing to 93 min.", "Of these, the runs added for the analysis of the shells (methods run: r²SCAN) used 11 vCPU-hours.", "Of these, the runs added for the analysis of the Fermi level (methods run: r²SCAN) used 14 vCPU-hours.", "A calculation may also rest on runs that weren't added for it."]}}